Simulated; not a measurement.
{"formula": "Mg4P6ON12", "space_group": "I-43m", "property": "Pockels effect", "method": {"name": "r²SCAN perturbation theory for χ⁽²⁾, the Raman tensors, the Born charges and the vibrations at Γ, in a clamped cell at 0 K and at low optical frequency", "program": "The DFT code, with our own scripts for combining those by Veithen, Gonze and Ghosez's formula", "known_error": "In our tests on ten bulk crystals with gaps over 1.5 eV in r²SCAN, a main entry was typically 16% from the measured one and 0.6 to 1.3 times it, but three or four times off against films of AlN and GaN, and other entries were rougher."}, "notes": ["r is in Voigt's notation, with x, y and z along a, b and c. Symmetry gives the entries that aren't listed, and all change sign in the inverted crystal.", "Each largest value is over all polarisations of the light and directions of the field. The field's sense, which isn't given, is the one that makes r positive, and its parts' signs follow that.", "A field E changes the refractive index n by −n³rE/2.", "A direction in square brackets is a lattice vector's.", "The remaining notes are on the crystal's structure and ground state.", "The gap in r²SCAN is typically 20 to 30% too narrow, by our tests."], "structure": {"cell": {"a": 8.091}, "sites": [["Mg", "8c", 0.1487, 0.1487, 0.1487], ["P", "12d", 0.25, 0.5, 0], ["O", "2a", 0, 0, 0], ["N", "24g", 0.139, 0.139, 0.4056]], "relaxed_in": "r²SCAN", "starting_structure": "a guess, made by putting other elements into another crystal's structure, and relaxing or resizing it with learned potentials"}, "values": {"largest_r_pm_per_V": 1.4, "largest_n3r_pm_per_V": 9.71, "largest_n3r_over_the_permittivity_along_the_field_pm_per_V": 1.3, "of_the_largest_r": {"light_polarised": "along [111]", "field": "along [111]", "electrons_part_pm_per_V": 0.92, "ions_part_pm_per_V": 0.48, "clamped_permittivity_along_the_field": 7.49, "vibrations_that_give_most": [{"frequency_cm-1": 406, "part_pm_per_V": 0.4, "kinetic_energy": "68% on O, 17% on N and 14% on Mg"}, {"frequency_cm-1": 576, "part_pm_per_V": 0.12, "kinetic_energy": "53% on P and 44% on N"}]}, "r_pm_per_V": {"r41": -1.21}, "electrons_parts_pm_per_V": {"r41": -0.8}, "ions_parts_pm_per_V": {"r41": -0.42}, "refractive_index": 1.907}, "ground_state": {"method": "r²SCAN", "program": "dft", "energy_above_hull_meV_per_atom": 0, "magnetic_order": "none"}, "notes_on_the_results": {"notes": ["The electrons' response keeps r²SCAN's own gap, which is about 4.5 eV on its k-mesh, though a mesh can miss the band edges. The cell is clamped, as above its acoustic resonances, so the part that a piezoelectric strain adds is left out.", "The product n³r is largest for about the same light and field as r.", "The ratio of n³r to the clamped permittivity along the field is largest for about the same light and field as r."]}, "run_times": {"this_property": ["r²SCAN DFPT Raman tensors and χ⁽²⁾ with their ground state (23 atoms, 3×3×3 k-mesh, further k-points of its own for the field's response): 57 s on 16 vCPUs (Intel Xeon).", "r²SCAN DFPT Γ-point phonons, permittivity and Born charges with their ground state (23 atoms, 32 k-points, further k-points of its own for the field's response): 23 s on 16 vCPUs (AMD EPYC).", "Together these used 21 vCPU-minutes."]}}